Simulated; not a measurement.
{"formula": "LiSr4Rh3H12", "space_group": "Im-3m", "property": "band gap", "method": {"name": "HSE06, without phonons or spin–orbit coupling", "program": "dft", "known_error": "In our tests HSE06 closed several narrow gaps, of up to 0.3 eV, and an optical one of 0.75 eV. A zero can also be false where the real crystal has a lower symmetry."}, "values": {"band_gap_eV": 0.0}, "structure": {"cell": {"a": 7.589}, "sites": [["Li", "2a", 0, 0, 0], ["Sr", "8c", 0.25, 0.25, 0.25], ["Rh", "6b", 0, 0.5, 0.5], ["H", "12d", 0.25, 0, 0.5], ["H", "12e", 0.269, 0, 0]], "relaxed_in": "r²SCAN", "starting_structure": "a calculated one from the Alexandria database"}, "ground_state": {"method": "r²SCAN", "program": "dft", "energy_above_hull_meV_per_atom": 19, "band_gap_eV": 0.0, "magnetic_order": "none"}, "run_times": {"this_property": ["HSE06 single point with band energies (20 atoms, 4×4×4 k-mesh, bands at 4 k-points): 27 s on 16 vCPUs (Intel Xeon).", "HSE06 single point (20 atoms, 4×4×4 k-mesh): 16 s on 16 vCPUs (Intel Xeon).", "Together these used 11 vCPU-minutes."]}}